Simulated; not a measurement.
{"formula": "La2Pd4AgP3", "space_group": "P-4m2", "property": "relaxed structure and formation energy", "method": {"name": "r²SCAN", "program": "dft", "known_error": "On compounds other than oxides and halides in our tests, it missed measured formation enthalpies by 0.06 eV per atom and volumes by 1.6% on average. Its competing phases and elements may have used any of our builds. Put on one zero, their energies agreed within 0.13 meV per atom in nine of ten, but about one magnetic run in fifty ended in another state."}, "notes": ["A learned potential took the relaxation's first steps, and DFT finished it. No distortion of lower symmetry was looked for, except any that an order of spins or orbitals brings, so the crystal may be unstable against one.", "The hull is built from a list of measured and predicted phases of these elements, in the same method. Most of those were relaxed by a learned potential and then loosely by DFT, which in a few left the potential's cell as it was.", "In our tests the cohesive energies of 22 transition metals missed by 0.4 eV per atom on average, and a compound carries its elements' errors in proportion.", "The states at the Fermi level are averaged over about 0.1 eV.", "A label such as Pd1 counts that element's sites, in the structure's order.", "Our list of phases has no other structure of this formula, so none was compared."], "structure": {"cell": {"a": 4.272, "c": 10.188}, "sites": [["La", "2g", 0, 0.5, 0.2425], ["Pd", "1a", 0, 0, 0], ["Pd", "1b", 0.5, 0.5, 0], ["Pd", "2g", 0, 0.5, 0.6428], ["Ag", "1c", 0.5, 0.5, 0.5], ["P", "1d", 0, 0, 0.5], ["P", "2g", 0, 0.5, 0.872]], "relaxed_in": "r²SCAN", "before_relaxation": {"source": "a calculated one from the Alexandria database", "space_group": "P-4m2", "cell": {"a": 4.225, "c": 10.522}, "sites": [["La", "2g", 0, 0.5, 0.2404], ["Pd", "1a", 0, 0, 0], ["Pd", "1b", 0.5, 0.5, 0], ["Pd", "2g", 0, 0.5, 0.6496], ["Ag", "1c", 0.5, 0.5, 0.5], ["P", "1d", 0, 0, 0.5], ["P", "2g", 0, 0.5, 0.8719]]}}, "values": {"formation_energy_eV_per_atom": -0.929, "energy_above_hull_meV_per_atom": 141, "cohesive_energy_eV_per_atom": 4.66, "band_gap_eV": 0.0, "states_at_fermi_level_per_eV_per_atom": 0.42, "unenhanced_sommerfeld_coefficient_mJ_per_K2_per_mol_of_atoms": 1.0, "density_g_per_cm3": 8.08, "volume_Å3_per_atom": 18.59, "magnetic_order": "none", "dimensions_of_bonding": 3, "is_polar": false, "nearest_neighbours_Å": {"Pd–P": 2.33, "Pd–Ag": 2.58, "La–P": 3.24}, "neighbours": {"La": "6 P (4 at 3.24 and 2 at 3.38 Å), 8 Pd (4 at 3.24 and 4 at 3.27 Å) and 2 Ag at 3.38 Å [1 more P at 3.77 Å]", "Pd1 and Pd2": "4 P at 2.50 Å, 4 Pd at 3.02 Å and 4 La at 3.27 Å [PdP₄ tetrahedron, angles 106 to 117°]", "Pd3": "3 P (1 at 2.33 and 2 at 2.58 Å), 2 Ag at 2.58 Å and 4 La at 3.24 Å", "Ag": "4 Pd at 2.58 Å, 4 P at 3.02 Å and 4 La at 3.38 Å", "P1": "4 Pd at 2.58 Å, 4 Ag at 3.02 Å and 4 La at 3.38 Å [distorted PPd₄Ag₄La₄ cuboctahedron]", "P2": "5 Pd (1 at 2.33 and 4 at 2.50 Å) and 4 La at 3.24 Å"}, "lowest_mixture_of_other_formulas": [{"formula": "La2Pd4P3", "space_group": "I-4m2", "share_of_atoms": 0.9, "formation_energy_eV_per_atom": -1.188, "structure_is_by_analogy": true}, {"formula": "Ag", "share_of_atoms": 0.1}], "energy_above_that_mixture_meV_per_atom": 141}, "notes_on_the_results": {"notes": ["Through its 6 P, La shares faces with 2 La, edges with 2 La, 9 Pd and 2 Ag, and corners with 8 La (La–P–La 127 to 138°), 10 Pd and 4 Ag. Through their 4 P, Pd1 and Pd2 each share edges with 4 La and 4 Pd, and corners with 8 La and 8 Pd (Pd–P–Pd 117 to 121°). Through its 3 P, Pd3 shares edges with 5 La and 2 Ag, and corners with 2 La, 10 Pd (Pd–P–Pd 108 to 121°) and 4 Ag. Through its 4 P, Ag shares edges with 4 La, 4 Pd and 4 Ag, and corners with 8 La, 8 Pd and 4 Ag (Ag–P–Ag 180°).", "The formation energy is relative to double hcp La, fcc Pd (ferromagnetic in r²SCAN, unlike the real metal; the moments lower that metal by about 10 meV per Pd atom), fcc Ag and black P (measured enthalpies usually start from red P or else from white P, which lies higher).", "No lower state came from starting with parallel spins."]}, "run_times": {"relaxation_and_ground_state": ["The learned potential PET-MAD, first guess at the structure, which DFT may not use (10 atoms): 8 s on 4 vCPUs (AMD EPYC).", "r²SCAN single point, 5 runs (10 atoms): from 17 s (192 k-points, light settings) to 31 s (486 k-points) on 4 vCPUs (Intel Xeon), summing to 1.9 min.", "r²SCAN relaxation (10 atoms, 196 k-points, 7 steps): 75 s on 4 vCPUs (Intel Xeon).", "r²SCAN single point with band energies (10 atoms, 256 k-points, bands at 126 k-points): 16 s on 16 vCPUs (Intel Xeon).", "Together these used 17 vCPU-minutes."]}}